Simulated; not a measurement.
{"formula": "C8H4ClF3N4", "space_group": "P2_12_12_1", "property": "relaxed structure and formation energy", "method": {"name": "r²SCAN+rVV10", "program": "dft", "known_error": "On molecular and organic crystals with hydrogen in our tests, none with a Hubbard U, it put 14 formation energies 0.1 eV per atom below their measured enthalpies, and made volumes 5% too small, on average. Its competing phases and elements may have used any of our builds. Put on one zero, their energies agreed within 0.13 meV per atom in nine of ten, but about one magnetic run in fifty ended in another state."}, "notes": ["The hull is built from a list of measured and predicted phases of these elements, in the same method. Most of those were relaxed by a learned potential and then loosely by DFT, which in a few left the potential's cell as it was.", "The formation energy leaves out zero-point energy, which matters with so much hydrogen.", "The cohesive energy is relative to free atoms, and not to free molecules.", "An organic compound can lie far above the hull and still keep, since its bonds change only over high barriers.", "The groups are judged by their atoms' distances, and leave out bonds to metals.", "A label such as C1 counts that element's sites, in the structure's order.", "The formation energy is relative to graphite, H₂ molecules, N₂ molecules, Cl₂ molecules and F₂ molecules.", "Our list of phases has no other structure of this formula, so none was compared.", "In a crystal of molecules, the gap in r²SCAN+rVV10 was typically 35 to 45% narrower than by G₀W₀ in our tests."], "values": {"formation_energy_eV_per_atom": -0.299, "energy_above_hull_meV_per_atom": 302, "cohesive_energy_eV_per_atom": 5.01, "band_gap_eV": 3.58, "gap_is_direct": false, "least_direct_gap_eV": 3.69, "density_g_per_cm3": 1.84, "volume_Å3_per_atom": 11.2, "magnetic_order": "none", "covalent_groups_of_non_metals_per_formula_unit": {"C8H4ClF3N4": 1}, "dimensions_of_bonding": 0, "is_polar": false, "nearest_neighbours_Å": {"C–H": 1.07, "C–N": 1.31, "C–F": 1.34, "N–N": 1.36, "C–C": 1.37, "C–Cl": 1.73}, "neighbours": {"C1": "3 F (2 at 1.34 and 1 at 1.35 Å) and 1 C at 1.51 Å", "C2, C6 and C8": "1 H at 1.07 to 1.08 Å, 1 N at 1.32 to 1.38 Å and 1 C at 1.37 to 1.41 Å (N–C–C 106 to 124°)", "C3": "1 H at 1.08 Å and 2 C at 1.37 and 1.41 Å (C–C–C 105°)", "C4": "2 N at 1.33 and 1.39 Å and 1 C at 1.41 Å", "C5": "3 C (1 at 1.39, 1 at 1.41 and 1 at 1.51 Å)", "C7": "2 N at 1.31 and 1.32 Å (129° apart) and 1 Cl at 1.73 Å", "H1, H2, H3 and H4": "1 C at 1.07 to 1.08 Å", "N1 and N3": "2 C at 1.31 to 1.33 Å (114 to 117° apart)", "N2": "1 C at 1.32 Å and 1 N at 1.36 Å (C–N–N 104°)", "N4": "1 N at 1.36 Å and 2 C at 1.38 and 1.39 Å", "Cl": "1 C at 1.73 Å", "F1, F2 and F3": "1 C at 1.34 to 1.35 Å"}, "lowest_mixture_of_other_formulas": [{"formula": "C", "share_of_atoms": 0.362}, {"formula": "NH4Cl", "space_group": "P-43m", "share_of_atoms": 0.3, "formation_energy_eV_per_atom": -0.706, "structure_is_from": "the Materials Project"}, {"formula": "CF4", "space_group": "C2/c", "share_of_atoms": 0.188, "formation_energy_eV_per_atom": -2.036, "structure_is_from": "the Materials Project"}, {"formula": "N2", "space_group": "P4_2/mnm", "share_of_atoms": 0.15, "formation_energy_eV_per_atom": -0.047, "structure_is_from": "the Materials Project"}], "energy_above_that_mixture_meV_per_atom": 302}, "structure": {"cell": {"a": 5.567, "b": 7.754, "c": 20.761}, "sites": [["C", "4a", -0.0021, 0.0541, 0.3396], ["C", "4a", 0.0201, 0.5829, 0.7881], ["C", "4a", 0.0204, 0.4166, 0.8161], ["C", "4a", 0.0262, 0.8668, 0.1137], ["C", "4a", 0.0778, 0.2016, 0.3817], ["C", "4a", 0.1726, 0.9154, 0.6433], ["C", "4a", 0.2618, 0.445, 0.457], ["C", "4a", 0.2193, 0.8238, 0.9198], ["H", "4a", 0.1435, 0.6359, 0.7533], ["H", "4a", 0.1294, 0.9476, 0.9194], ["H", "4a", 0.1455, 0.3138, 0.8071], ["H", "4a", 0.2459, 0.819, 0.6118], ["N", "4a", 0.0662, 0.4864, 0.4253], ["N", "4a", 0.1582, 0.179, 0.6904], ["N", "4a", 0.1216, 0.7034, 0.9573], ["N", "4a", 0.2238, 0.9241, 0.1482], ["Cl", "4a", 0.1129, 0.3911, 0.0026], ["F", "4a", 0.0155, 0.089, 0.2764], ["F", "4a", 0.1391, 0.9146, 0.3499], ["F", "4a", 0.2275, 0.5007, 0.1484]], "relaxed_in": "r²SCAN+rVV10", "before_relaxation": {"source": "a measured one from the Crystallography Open Database", "space_group": "P2_12_12_1", "cell": {"a": 5.578, "b": 7.712, "c": 21.833}, "sites": [["C", "4a", 0.0019, 0.0376, 0.3426], ["C", "4a", 0.0253, 0.6127, 0.7869], ["C", "4a", 0.0494, 0.4503, 0.8158], ["C", "4a", 0.051, 0.8498, 0.1129], ["C", "4a", 0.0664, 0.1887, 0.3835], ["C", "4a", 0.1307, 0.9455, 0.6426], ["C", "4a", 0.2169, 0.436, 0.4577], ["C", "4a", 0.238, 0.8301, 0.9212], ["H", "4a", 0.1282, 0.6524, 0.7552], ["H", "4a", 0.1561, 0.9381, 0.9204], ["H", "4a", 0.1661, 0.3635, 0.8079], ["H", "4a", 0.1662, 0.8531, 0.6152], ["N", "4a", 0.0246, 0.4729, 0.4252], ["N", "4a", 0.1544, 0.2028, 0.6914], ["N", "4a", 0.1542, 0.7067, 0.9591], ["N", "4a", 0.2484, 0.9006, 0.1475], ["Cl", "4a", 0.1806, 0.3963, 0.0035], ["F", "4a", 0.0288, 0.0717, 0.2831], ["F", "4a", 0.1465, 0.9026, 0.355], ["F", "4a", 0.2206, 0.4781, 0.149]]}}, "measured": ["Measured at 100 K: a = 5.578 Å, b = 7.712 Å and c = 21.833 Å (Bunker et al., Acta Crystallographica E, 2010; COD 2226105). The relaxed volume is 4.6% smaller. In the measured cell, the relaxed fractional coordinates put the farthest atom 0.52 Å from its measured place."], "notes_on_the_results": {"notes": ["DFT reaches this structure both by itself and after a learned potential has taken the relaxation's first steps. No distortion of lower symmetry was looked for, except any that an order of spins or orbitals brings, so the crystal may be unstable against one.", "The strongest bonds, judged by their lengths, form separate C₈H₄N₄ClF₃ groups, and the shortest contact between those is H–F at 2.32 Å. Between atoms other than H it is N–F at 3.17 Å.", "No moments survive from a start with parallel spins.", "The band gap is indirect, from Γ to a point near k = (0.43, 0, 0). The least direct gap lies at Γ. Here k is in the reciprocal axes of the conventional cell."]}, "run_times": {"relaxation_and_ground_state": ["The learned potential PET-MAD, first guess at the structure, which DFT may not use (80 atoms): 28 s on 4 vCPUs (AMD EPYC).", "r²SCAN+rVV10 single point, 2 runs (80 atoms, 12 k-points, spin-polarised): 28 to 46 s each on 16 vCPUs (Intel Xeon).", "r²SCAN+rVV10 relaxation, 4 runs (80 atoms): from 19 s (12 k-points, 2 steps) to 2.7 min (12 k-points, 19 steps) on 16 vCPUs (Intel Xeon), summing to 6.2 min.", "r²SCAN+rVV10 single point with band energies, 3 runs (80 atoms, 12 k-points): from 25 s (bands at 14 k-points) to 57 s (bands at 32 k-points) on 16 vCPUs (Intel Xeon), summing to 2.0 min.", "Together these used 2.5 vCPU-hours."]}}